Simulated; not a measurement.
{"material": "amorphous Y₀.₈Ta₀.₂O₁.₀₃N₀.₄₄ on 4H-SiC", "family": "amorphous insulators on GaN and silicon carbide", "design": {"channel": "4H-SiC", "host": "Y", "guest": "Ta", "share": 0.2, "nitrogen": 0.3}, "what": "one periodic stack of amorphous Y₀.₈Ta₀.₂O₁.₀₃N₀.₄₄ and 4H-SiC(0001), with two interfaces", "formula": "Ta8Y31C120H24N21O47Si120", "method": "Quenched from the melt with the learned potential PET-MAD, and partly relaxed in r²SCAN with the channel's inner planes held. The barriers use this stack's line-up, HSE06 edges for the channel, and dielectric-dependent PBE0 edges for the vibrating glass. The channel is two mirrored halves, whose backs are capped with hydrogen and face each other across a gap.", "check_against_measurements": {"summary": "Barriers for holes were compared with 18 photoemission values from three groups, mostly of simple oxides on GaN. A change of insulator within one group's values was 0.63 eV off, against 1.03 eV for predicting no change, but among the metal oxides alone it was hardly better than predicting no change. Barriers for electrons failed the same check (1.6 eV off, no better than no change), and oxynitrides, the interface's own dipole and the other properties are unchecked.", "properties": {"barrier for holes": {"bar": "missed, with an error in a change of 0.63 eV, where 0.5 was allowed and predicting no change gives 1.03", "least_change_taken_as_resolved": "0.65 eV"}}, "failed": {"barrier for electrons": "an error in a change of 1.63 eV, against a bar of 0.50 and 1.60 for predicting no change"}}, "known_limit": "Against 12 measured cases on GaN and SiC, ten of this method's conduction edges were within about 0.8 eV, as often high as low. MgO's was about 3 eV too low, and that of an oxide of Al and Ti 1.5 eV too high. So a change in the barrier for electrons between insulators was no better than predicting none.", "caveats": ["By our own rule, a cell is partly crystallised if its cations' strongest Bragg peak is over half a perfect crystal's. Glassy ones have 0.15 to 0.4 of it, and some lie between.", "The hybrid's gaps of these glasses can miss those of real films by about 2 eV either way. Silica's is 9.9 eV against a measured 8.9 (Afanas'ev and Stesmans, 2000), and MgO's barriers on GaN are 2.3 eV for holes and 0.1 for electrons, against a measured 1.2 and 2.8 (Supardan and colleagues, 2019)."], "quench_ps": 13.8, "partly_crystallised": false, "strongest_bragg_peak_of_the_cations": 0.353, "barriers_ev": {"electrons": -0.413, "holes": 1.505}, "r2scan_gap_at_one_k_point_ev": 1.448, "largest_force_left_ev_angstrom": 0.08, "structure_from_learned_potential": {"lattice_angstrom": [[9.228, 5.328, 0.0], [-9.228, 5.328, 0.0], [0.0, 0.0, 47.417]], "sites_fractional": [["Si", 0.0042, 0.4994, 0.5773], ["Si", 0.1618, 0.8307, 0.5797], ["Si", 0.0009, 0.998, 0.577], ["Si", 0.1669, 0.3339, 0.5765], ["Si", 0.3331, 0.6751, 0.5765], ["Si", 0.3344, 0.1702, 0.5797], ["Si", 0.4983, 0.51, 0.5797], ["Si", 0.6682, 0.8409, 0.578], ["Si", 0.5036, 0.0066, 0.5803], ["Si", 0.6736, 0.3402, 0.58], ["Si", 0.8305, 0.67, 0.5778], ["Si", 0.8359, 0.168, 0.5781], ["C", 0.166, 0.6699, 0.5642], ["C", 0.3325, 0.0008, 0.567], ["C", 0.169, 0.1676, 0.5646], ["C", 0.333, 0.5053, 0.5644], ["C", 0.501, 0.8403, 0.5651], ["C", 0.5018, 0.3396, 0.567], ["C", 0.665, 0.6706, 0.5651], ["C", 0.8358, 0.003, 0.5642], ["C", 0.6685, 0.1702, 0.5658], ["C", 0.8368, 0.5046, 0.5651], ["C", 0.9995, 0.8319, 0.5644], ["C", 0.0001, 0.3327, 0.5639], ["Si", 0.1663, 0.6675, 0.5247], ["Si", 0.3331, 0.0, 0.5259], ["Si", 0.1674, 0.1667, 0.5249], ["Si", 0.3337, 0.501, 0.5248], ["Si", 0.5003, 0.8351, 0.5251], ["Si", 0.5003, 0.3346, 0.526], ["Si", 0.6661, 0.6669, 0.5251], ["Si", 0.8337, 0.0006, 0.5248], ["Si", 0.6666, 0.167, 0.5255], ["Si", 0.8337, 0.5007, 0.5252], ["Si", 0.0, 0.8326, 0.5248], ["Si", 0.9996, 0.3329, 0.5245], ["C", 0.1667, 0.5, 0.5117], ["C", 0.3333, 0.8333, 0.5117], ["C", 0.1667, 1.0, 0.5117], ["C", 0.3333, 0.3333, 0.5117], ["C", 0.5, 0.6667, 0.5117], ["C", 0.5, 0.1667, 0.5117], ["C", 0.6667, 0.5, 0.5117], ["C", 0.8333, 0.8333, 0.5117], ["C", 0.6667, 1.0, 0.5117], ["C", 0.8333, 0.3333, 0.5117], ["C", 0.0, 0.6667, 0.5117], ["C", 0.0, 0.1667, 0.5117], ["Si", 0.1667, 0.5, 0.4717], ["Si", 0.3333, 0.8333, 0.4717], ["Si", 0.1667, 1.0, 0.4717], ["Si", 0.3333, 0.3333, 0.4717], ["Si", 0.5, 0.6667, 0.4717], ["Si", 0.5, 0.1667, 0.4717], ["Si", 0.6667, 0.5, 0.4717], ["Si", 0.8333, 0.8333, 0.4717], ["Si", 0.6667, 1.0, 0.4717], ["Si", 0.8333, 0.3333, 0.4717], ["Si", 0.0, 0.6667, 0.4717], ["Si", 0.0, 0.1667, 0.4717], ["C", 0.1667, 0.6667, 0.4584], ["C", 0.3333, 0.0, 0.4584], ["C", 0.1667, 0.1667, 0.4584], ["C", 0.3333, 0.5, 0.4584], ["C", 0.5, 0.8333, 0.4584], ["C", 0.5, 0.3333, 0.4584], ["C", 0.6667, 0.6667, 0.4584], ["C", 0.8333, 0.0, 0.4584], ["C", 0.6667, 0.1667, 0.4584], ["C", 0.8333, 0.5, 0.4584], ["C", 0.0, 0.8333, 0.4584], ["C", 0.0, 0.3333, 0.4584], ["Si", 0.1667, 0.6667, 0.4186], ["Si", 0.3333, 0.0, 0.4186], ["Si", 0.1667, 0.1667, 0.4186], ["Si", 0.3333, 0.5, 0.4186], ["Si", 0.5, 0.8333, 0.4186], ["Si", 0.5, 0.3333, 0.4186], ["Si", 0.6667, 0.6667, 0.4186], ["Si", 0.8333, 0.0, 0.4186], ["Si", 0.6667, 0.1667, 0.4186], ["Si", 0.8333, 0.5, 0.4186], ["Si", 0.0, 0.8333, 0.4186], ["Si", 0.0, 0.3333, 0.4186], ["C", 1.0, 0.5, 0.4055], ["C", 0.1667, 0.8333, 0.4055], ["C", 0.0, 0.0, 0.4055], ["C", 0.1667, 0.3333, 0.4055], ["C", 0.3333, 0.6667, 0.4055], ["C", 0.3333, 0.1667, 0.4055], ["C", 0.5, 0.5, 0.4055], ["C", 0.6667, 0.8333, 0.4055], ["C", 0.5, 1.0, 0.4055], ["C", 0.6667, 0.3333, 0.4055], ["C", 0.8333, 0.6667, 0.4055], ["C", 0.8333, 0.1667, 0.4055], ["Si", 1.0, 0.5, 0.3655], ["Si", 0.1667, 0.8333, 0.3655], ["Si", 0.0, 0.0, 0.3655], ["Si", 0.1667, 0.3333, 0.3655], ["Si", 0.3333, 0.6667, 0.3655], ["Si", 0.3333, 0.1667, 0.3655], ["Si", 0.5, 0.5, 0.3655], ["Si", 0.6667, 0.8333, 0.3655], ["Si", 0.5, 1.0, 0.3655], ["Si", 0.6667, 0.3333, 0.3655], ["Si", 0.8333, 0.6667, 0.3655], ["Si", 0.8333, 0.1667, 0.3655], ["C", 0.1667, 0.6667, 0.3522], ["C", 0.3333, 0.0, 0.3522], ["C", 0.1667, 0.1667, 0.3522], ["C", 0.3333, 0.5, 0.3522], ["C", 0.5, 0.8333, 0.3522], ["C", 0.5, 0.3333, 0.3522], ["C", 0.6667, 0.6667, 0.3522], ["C", 0.8333, 0.0, 0.3522], ["C", 0.6667, 0.1667, 0.3522], ["C", 0.8333, 0.5, 0.3522], ["C", 0.0, 0.8333, 0.3522], ["C", 0.0, 0.3333, 0.3522], ["H", 0.1667, 0.6667, 0.3297], ["H", 0.3333, 0.0, 0.3297], ["H", 0.1667, 0.1667, 0.3297], ["H", 0.3333, 0.5, 0.3297], ["H", 0.5, 0.8333, 0.3297], ["H", 0.5, 0.3333, 0.3297], ["H", 0.6667, 0.6667, 0.3297], ["H", 0.8333, 0.0, 0.3297], ["H", 0.6667, 0.1667, 0.3297], ["H", 0.8333, 0.5, 0.3297], ["H", 0.0, 0.8333, 0.3297], ["H", 0.0, 0.3333, 0.3297], ["Si", 0.9994, 0.4976, 0.9992], ["Si", 0.1708, 0.8305, 0.9985], ["Si", 0.0077, 0.0023, 0.9993], ["Si", 0.17, 0.3328, 0.0005], ["Si", 0.3308, 0.6638, 0.0047], ["Si", 0.339, 0.1764, 0.0004], ["Si", 0.5034, 0.5054, 0.9986], ["Si", 0.666, 0.8351, 0.997], ["Si", 0.5008, 0.0076, 0.9981], ["Si", 0.668, 0.3405, 0.9991], ["Si", 0.8349, 0.6713, 0.9987], ["Si", 0.8371, 0.1674, 0.9974], ["C", 0.1642, 0.6636, 0.0141], ["C", 0.3345, 0.0034, 0.0125], ["C", 0.1704, 0.1692, 0.0143], ["C", 0.3362, 0.5004, 0.0141], ["C", 0.4999, 0.8372, 0.012], ["C", 0.5041, 0.3403, 0.0138], ["C", 0.6681, 0.6715, 0.0123], ["C", 0.8343, 0.0001, 0.0117], ["C", 0.6697, 0.1703, 0.0121], ["C", 0.8358, 0.5036, 0.0127], ["C", 0.0041, 0.8332, 0.013], ["C", 0.0009, 0.3328, 0.0128], ["Si", 0.1656, 0.666, 0.0536], ["Si", 0.3334, 0.0008, 0.0525], ["Si", 0.1671, 0.1667, 0.0532], ["Si", 0.334, 0.4997, 0.0536], ["Si", 0.5004, 0.8344, 0.0528], ["Si", 0.501, 0.3348, 0.053], ["Si", 0.6674, 0.668, 0.0523], ["Si", 0.8332, 0.9998, 0.052], ["Si", 0.6673, 0.1673, 0.0522], ["Si", 0.8337, 0.5006, 0.0525], ["Si", 0.0008, 0.8332, 0.0525], ["Si", 0.9993, 0.3325, 0.0526], ["C", 0.1667, 0.5, 0.0663], ["C", 0.3333, 0.8333, 0.0663], ["C", 0.1667, 1.0, 0.0663], ["C", 0.3333, 0.3333, 0.0663], ["C", 0.5, 0.6667, 0.0663], ["C", 0.5, 0.1667, 0.0663], ["C", 0.6667, 0.5, 0.0663], ["C", 0.8333, 0.8333, 0.0663], ["C", 0.6667, 1.0, 0.0663], ["C", 0.8333, 0.3333, 0.0663], ["C", 0.0, 0.6667, 0.0663], ["C", 0.0, 0.1667, 0.0663], ["Si", 0.1667, 0.5, 0.1062], ["Si", 0.3333, 0.8333, 0.1062], ["Si", 0.1667, 1.0, 0.1062], ["Si", 0.3333, 0.3333, 0.1062], ["Si", 0.5, 0.6667, 0.1062], ["Si", 0.5, 0.1667, 0.1062], ["Si", 0.6667, 0.5, 0.1062], ["Si", 0.8333, 0.8333, 0.1062], ["Si", 0.6667, 1.0, 0.1062], ["Si", 0.8333, 0.3333, 0.1062], ["Si", 0.0, 0.6667, 0.1062], ["Si", 0.0, 0.1667, 0.1062], ["C", 0.1667, 0.6667, 0.1195], ["C", 0.3333, 0.0, 0.1195], ["C", 0.1667, 0.1667, 0.1195], ["C", 0.3333, 0.5, 0.1195], ["C", 0.5, 0.8333, 0.1195], ["C", 0.5, 0.3333, 0.1195], ["C", 0.6667, 0.6667, 0.1195], ["C", 0.8333, 0.0, 0.1195], ["C", 0.6667, 0.1667, 0.1195], ["C", 0.8333, 0.5, 0.1195], ["C", 0.0, 0.8333, 0.1195], ["C", 0.0, 0.3333, 0.1195], ["Si", 0.1667, 0.6667, 0.1593], ["Si", 0.3333, 0.0, 0.1593], ["Si", 0.1667, 0.1667, 0.1593], ["Si", 0.3333, 0.5, 0.1593], ["Si", 0.5, 0.8333, 0.1593], ["Si", 0.5, 0.3333, 0.1593], ["Si", 0.6667, 0.6667, 0.1593], ["Si", 0.8333, 0.0, 0.1593], ["Si", 0.6667, 0.1667, 0.1593], ["Si", 0.8333, 0.5, 0.1593], ["Si", 0.0, 0.8333, 0.1593], ["Si", 0.0, 0.3333, 0.1593], ["C", 1.0, 0.5, 0.1725], ["C", 0.1667, 0.8333, 0.1725], ["C", 0.0, 0.0, 0.1725], ["C", 0.1667, 0.3333, 0.1725], ["C", 0.3333, 0.6667, 0.1725], ["C", 0.3333, 0.1667, 0.1725], ["C", 0.5, 0.5, 0.1725], ["C", 0.6667, 0.8333, 0.1725], ["C", 0.5, 1.0, 0.1725], ["C", 0.6667, 0.3333, 0.1725], ["C", 0.8333, 0.6667, 0.1725], ["C", 0.8333, 0.1667, 0.1725], ["Si", 1.0, 0.5, 0.2124], ["Si", 0.1667, 0.8333, 0.2124], ["Si", 0.0, 0.0, 0.2124], ["Si", 0.1667, 0.3333, 0.2124], ["Si", 0.3333, 0.6667, 0.2124], ["Si", 0.3333, 0.1667, 0.2124], ["Si", 0.5, 0.5, 0.2124], ["Si", 0.6667, 0.8333, 0.2124], ["Si", 0.5, 1.0, 0.2124], ["Si", 0.6667, 0.3333, 0.2124], ["Si", 0.8333, 0.6667, 0.2124], ["Si", 0.8333, 0.1667, 0.2124], ["C", 0.1667, 0.6667, 0.2257], ["C", 0.3333, 0.0, 0.2257], ["C", 0.1667, 0.1667, 0.2257], ["C", 0.3333, 0.5, 0.2257], ["C", 0.5, 0.8333, 0.2257], ["C", 0.5, 0.3333, 0.2257], ["C", 0.6667, 0.6667, 0.2257], ["C", 0.8333, 0.0, 0.2257], ["C", 0.6667, 0.1667, 0.2257], ["C", 0.8333, 0.5, 0.2257], ["C", 0.0, 0.8333, 0.2257], ["C", 0.0, 0.3333, 0.2257], ["H", 0.1667, 0.6667, 0.2483], ["H", 0.3333, 0.0, 0.2483], ["H", 0.1667, 0.1667, 0.2483], ["H", 0.3333, 0.5, 0.2483], ["H", 0.5, 0.8333, 0.2483], ["H", 0.5, 0.3333, 0.2483], ["H", 0.6667, 0.6667, 0.2483], ["H", 0.8333, 0.0, 0.2483], ["H", 0.6667, 0.1667, 0.2483], ["H", 0.8333, 0.5, 0.2483], ["H", 0.0, 0.8333, 0.2483], ["H", 0.0, 0.3333, 0.2483], ["N", 0.123, 0.7789, 0.7596], ["Y", 0.7072, 0.1999, 0.6434], ["Ta", 0.5821, 0.7465, 0.7723], ["Y", 0.525, 0.3645, 0.6393], ["O", 0.643, 0.7773, 0.7333], ["Y", 0.4369, 0.0596, 0.8846], ["N", 0.6628, 0.3436, 0.9628], ["O", 0.3249, 0.1725, 0.9067], ["O", 0.2193, 0.9184, 0.6876], ["N", 0.0637, 0.4729, 0.7845], ["O", 0.0663, 0.0178, 0.7922], ["O", 0.8071, 0.4155, 0.6683], ["N", 0.7565, 0.8176, 0.792], ["O", 0.8441, 0.167, 0.6131], ["Y", 0.2789, 0.131, 0.8134], ["O", 0.9987, 0.1653, 0.909], ["O", 0.6701, 0.8529, 0.6117], ["N", 0.6925, 0.3531, 0.6157], ["Y", 0.0089, 0.1421, 0.6376], ["Y", 0.0454, 0.3841, 0.8304], ["O", 0.3035, 0.6451, 0.7284], ["N", 0.2633, 0.5604, 0.9183], ["N", 0.1886, 0.8118, 0.963], ["O", 0.3253, 0.3907, 0.7186], ["Ta", 0.2151, 0.6375, 0.888], ["O", 0.4085, 0.184, 0.7496], ["Y", 0.3262, 0.9946, 0.6413], ["Y", 0.8977, 0.9991, 0.8204], ["O", 0.4823, 0.8443, 0.7849], ["O", 0.573, 0.4603, 0.8819], ["O", 0.5398, 0.0084, 0.8496], ["N", 0.5034, 0.0127, 0.9613], ["Ta", 0.1379, 0.3079, 0.6944], ["O", 0.112, 0.7286, 0.8238], ["O", 0.0037, 0.4975, 0.9646], ["O", 0.498, 0.1791, 0.6671], ["Y", 0.8621, 0.3144, 0.7473], ["Y", 0.4337, 0.458, 0.8458], ["O", 0.6911, 0.0989, 0.7305], ["N", 0.6498, 0.2215, 0.9068], ["O", 0.3389, 0.1704, 0.6149], ["Y", 0.7631, 0.9795, 0.705], ["O", 0.8964, 0.9356, 0.6663], ["Y", 0.3676, 0.8438, 0.8249], ["Ta", 0.0428, 0.9352, 0.6893], ["O", 0.1834, 0.3404, 0.967], ["N", 0.17, 0.3364, 0.6128], ["Y", 0.4215, 0.2546, 0.7075], ["Y", 0.1364, 0.6996, 0.7172], ["Y", 0.5955, 0.4165, 0.7742], ["Y", 0.468, 0.6241, 0.7009], ["Y", 0.4961, 0.0465, 0.7597], ["Y", 0.1346, 0.137, 0.8797], ["Y", 0.7017, 0.7449, 0.6445], ["Y", 0.9412, 0.8466, 0.7638], ["Y", 0.2065, 0.0095, 0.9413], ["O", 0.6503, 0.8368, 0.9626], ["Y", 0.6674, 0.1958, 0.8214], ["N", 0.9418, 0.7144, 0.6852], ["Ta", 0.3008, 0.51, 0.6303], ["N", 0.0052, 0.5794, 0.8914], ["O", 0.5015, 0.3357, 0.818], ["O", 0.0536, 0.3001, 0.7316], ["O", 0.84, 0.595, 0.7814], ["N", 0.1752, 0.1577, 0.6802], ["O", 0.9276, 0.5068, 0.7225], ["N", 0.8385, 0.1721, 0.9603], ["N", 0.4852, 0.5292, 0.6172], ["O", 0.9373, 0.2089, 0.6785], ["O", 0.0195, 0.4968, 0.6114], ["Ta", 0.7745, 0.5227, 0.6956], ["O", 0.8343, 0.673, 0.9645], ["O", 0.8643, 0.1791, 0.8162], ["O", 0.644, 0.4202, 0.7271], ["N", 0.2472, 0.4834, 0.6706], ["O", 0.8226, 0.6747, 0.6129], ["O", 0.9578, 0.9372, 0.8582], ["O", 0.0222, 0.8683, 0.9113], ["O", 0.4171, 0.0408, 0.8021], ["O", 0.2865, 0.61, 0.8507], ["O", 0.2541, 0.0132, 0.854], ["Y", 0.9436, 0.6006, 0.6363], ["O", 0.498, 0.5087, 0.9648], ["Y", 0.4926, 0.3652, 0.9337], ["Y", 0.2439, 0.4672, 0.7575], ["N", 0.304, 0.8348, 0.9008], ["O", 0.3238, 0.6774, 0.6117], ["O", 0.9637, 0.9566, 0.7228], ["N", 0.203, 0.2834, 0.841], ["Y", 0.9902, 0.6662, 0.9382], ["Ta", 0.032, 0.6362, 0.7884], ["Ta", 0.6697, 0.1845, 0.9461], ["O", 0.5991, 0.8229, 0.6769], ["O", 0.0038, 0.9876, 0.6108], ["O", 0.3531, 0.1965, 0.9663], ["N", 0.0261, 0.007, 0.9644], ["Y", 0.8621, 0.9702, 0.9368], ["O", 0.5089, 0.0191, 0.6157], ["Y", 0.3846, 0.779, 0.9454], ["O", 0.8343, 0.3878, 0.8421], ["Y", 0.7633, 0.4251, 0.8809], ["Y", 0.0584, 0.8111, 0.8683], ["Y", 0.0578, 0.3551, 0.9362], ["N", 0.6122, 0.532, 0.6772], ["N", 0.4638, 0.542, 0.7788], ["O", 0.1501, 0.8173, 0.615], ["O", 0.6786, 0.2546, 0.7768]]}, "structure_after_r2scan": {"lattice_angstrom": [[9.228, 5.328, 0.0], [-9.228, 5.328, 0.0], [0.0, 0.0, 47.417]], "sites_fractional": [["Si", 0.0045, 0.4969, 0.577], ["Si", 0.1587, 0.8263, 0.5789], ["Si", 0.9992, 0.9951, 0.5767], ["Si", 0.1641, 0.329, 0.5763], ["Si", 0.331, 0.6711, 0.577], ["Si", 0.3304, 0.1639, 0.5791], ["Si", 0.4964, 0.5054, 0.5795], ["Si", 0.6668, 0.838, 0.5782], ["Si", 0.4996, 0.0012, 0.5795], ["Si", 0.6717, 0.3371, 0.58], ["Si", 0.8297, 0.6685, 0.5775], ["Si", 0.8349, 0.1648, 0.578], ["C", 0.1655, 0.6667, 0.564], ["C", 0.3302, 0.997, 0.5663], ["C", 0.1671, 0.1642, 0.5643], ["C", 0.3309, 0.5016, 0.5647], ["C", 0.4992, 0.836, 0.5652], ["C", 0.4996, 0.3353, 0.5672], ["C", 0.6633, 0.6678, 0.5651], ["C", 0.834, 0.0001, 0.5642], ["C", 0.667, 0.1671, 0.566], ["C", 0.8359, 0.5021, 0.5654], ["C", 0.9975, 0.8296, 0.564], ["C", 0.9985, 0.3296, 0.5638], ["Si", 0.1664, 0.667, 0.5246], ["Si", 0.3325, 0.9991, 0.5256], ["Si", 0.167, 0.1661, 0.5247], ["Si", 0.3332, 0.5004, 0.5248], ["Si", 0.4998, 0.8341, 0.5251], ["Si", 0.5, 0.3339, 0.5259], ["Si", 0.6657, 0.6666, 0.5251], ["Si", 0.8333, 0.0001, 0.5248], ["Si", 0.6666, 0.1666, 0.5255], ["Si", 0.8338, 0.5004, 0.5252], ["Si", 0.9996, 0.8323, 0.5246], ["Si", 0.9994, 0.3322, 0.5245], ["C", 0.1667, 0.5, 0.5117], ["C", 0.3333, 0.8333, 0.5117], ["C", 0.1667, 1.0, 0.5117], ["C", 0.3333, 0.3333, 0.5117], ["C", 0.5, 0.6667, 0.5117], ["C", 0.5, 0.1667, 0.5117], ["C", 0.6667, 0.5, 0.5117], ["C", 0.8333, 0.8333, 0.5117], ["C", 0.6667, 1.0, 0.5117], ["C", 0.8333, 0.3333, 0.5117], ["C", 0.0, 0.6667, 0.5117], ["C", 0.0, 0.1667, 0.5117], ["Si", 0.1667, 0.5, 0.4717], ["Si", 0.3333, 0.8333, 0.4717], ["Si", 0.1667, 1.0, 0.4717], ["Si", 0.3333, 0.3333, 0.4717], ["Si", 0.5, 0.6667, 0.4717], ["Si", 0.5, 0.1667, 0.4717], ["Si", 0.6667, 0.5, 0.4717], ["Si", 0.8333, 0.8333, 0.4717], ["Si", 0.6667, 1.0, 0.4717], ["Si", 0.8333, 0.3333, 0.4717], ["Si", 0.0, 0.6667, 0.4717], ["Si", 0.0, 0.1667, 0.4717], ["C", 0.1667, 0.6667, 0.4584], ["C", 0.3333, 0.0, 0.4584], ["C", 0.1667, 0.1667, 0.4584], ["C", 0.3333, 0.5, 0.4584], ["C", 0.5, 0.8333, 0.4584], ["C", 0.5, 0.3333, 0.4584], ["C", 0.6667, 0.6667, 0.4584], ["C", 0.8333, 0.0, 0.4584], ["C", 0.6667, 0.1667, 0.4584], ["C", 0.8333, 0.5, 0.4584], ["C", 0.0, 0.8333, 0.4584], ["C", 0.0, 0.3333, 0.4584], ["Si", 0.1667, 0.6667, 0.4186], ["Si", 0.3333, 0.0, 0.4186], ["Si", 0.1667, 0.1667, 0.4186], ["Si", 0.3333, 0.5, 0.4186], ["Si", 0.5, 0.8333, 0.4186], ["Si", 0.5, 0.3333, 0.4186], ["Si", 0.6667, 0.6667, 0.4186], ["Si", 0.8333, 0.0, 0.4186], ["Si", 0.6667, 0.1667, 0.4186], ["Si", 0.8333, 0.5, 0.4186], ["Si", 0.0, 0.8333, 0.4186], ["Si", 0.0, 0.3333, 0.4186], ["C", 1.0, 0.5, 0.4055], ["C", 0.1667, 0.8333, 0.4055], ["C", 0.0, 0.0, 0.4055], ["C", 0.1667, 0.3333, 0.4055], ["C", 0.3333, 0.6667, 0.4055], ["C", 0.3333, 0.1667, 0.4055], ["C", 0.5, 0.5, 0.4055], ["C", 0.6667, 0.8333, 0.4055], ["C", 0.5, 1.0, 0.4055], ["C", 0.6667, 0.3333, 0.4055], ["C", 0.8333, 0.6667, 0.4055], ["C", 0.8333, 0.1667, 0.4055], ["Si", 1.0, 0.5, 0.3655], ["Si", 0.1667, 0.8333, 0.3655], ["Si", 0.0, 0.0, 0.3655], ["Si", 0.1667, 0.3333, 0.3655], ["Si", 0.3333, 0.6667, 0.3655], ["Si", 0.3333, 0.1667, 0.3655], ["Si", 0.5, 0.5, 0.3655], ["Si", 0.6667, 0.8333, 0.3655], ["Si", 0.5, 1.0, 0.3655], ["Si", 0.6667, 0.3333, 0.3655], ["Si", 0.8333, 0.6667, 0.3655], ["Si", 0.8333, 0.1667, 0.3655], ["C", 0.1667, 0.6667, 0.3522], ["C", 0.3333, 0.0, 0.3522], ["C", 0.1667, 0.1667, 0.3522], ["C", 0.3333, 0.5, 0.3522], ["C", 0.5, 0.8333, 0.3522], ["C", 0.5, 0.3333, 0.3522], ["C", 0.6667, 0.6667, 0.3522], ["C", 0.8333, 0.0, 0.3522], ["C", 0.6667, 0.1667, 0.3522], ["C", 0.8333, 0.5, 0.3522], ["C", 0.0, 0.8333, 0.3522], ["C", 0.0, 0.3333, 0.3522], ["H", 0.1667, 0.6667, 0.3297], ["H", 0.3333, 0.0, 0.3297], ["H", 0.1667, 0.1667, 0.3297], ["H", 0.3333, 0.5, 0.3297], ["H", 0.5, 0.8333, 0.3297], ["H", 0.5, 0.3333, 0.3297], ["H", 0.6667, 0.6667, 0.3297], ["H", 0.8333, 0.0, 0.3297], ["H", 0.6667, 0.1667, 0.3297], ["H", 0.8333, 0.5, 0.3297], ["H", 0.0, 0.8333, 0.3297], ["H", 0.0, 0.3333, 0.3297], ["Si", 0.9978, 0.4944, 0.9994], ["Si", 0.1684, 0.8292, 0.9986], ["Si", 0.0052, 0.0002, 0.9993], ["Si", 0.1682, 0.3306, 0.0006], ["Si", 0.3317, 0.6629, 0.0092], ["Si", 0.3363, 0.1727, 0.0009], ["Si", 0.503, 0.5037, 0.9992], ["Si", 0.6671, 0.8324, 0.9972], ["Si", 0.498, 0.0043, 0.9978], ["Si", 0.6667, 0.3378, 0.9991], ["Si", 0.8331, 0.6689, 0.999], ["Si", 0.8355, 0.1645, 0.9975], ["C", 0.1639, 0.6622, 0.0138], ["C", 0.3328, 0.0006, 0.0125], ["C", 0.1687, 0.1672, 0.0143], ["C", 0.335, 0.4984, 0.0142], ["C", 0.4993, 0.8347, 0.0115], ["C", 0.5025, 0.3375, 0.0137], ["C", 0.6672, 0.6692, 0.0126], ["C", 0.8332, 0.9983, 0.0119], ["C", 0.6679, 0.1675, 0.0117], ["C", 0.8348, 0.5014, 0.0125], ["C", 0.0025, 0.8315, 0.0129], ["C", 0.9998, 0.3306, 0.0127], ["Si", 0.1648, 0.6656, 0.054], ["Si", 0.333, 0.0006, 0.0525], ["Si", 0.1664, 0.1661, 0.0532], ["Si", 0.3336, 0.4986, 0.0542], ["Si", 0.5008, 0.8345, 0.0535], ["Si", 0.5011, 0.3345, 0.053], ["Si", 0.6677, 0.6675, 0.0524], ["Si", 0.8336, 0.9995, 0.052], ["Si", 0.6668, 0.1671, 0.0521], ["Si", 0.8331, 0.4998, 0.0525], ["Si", 0.0006, 0.8333, 0.0524], ["Si", 0.9987, 0.3316, 0.0526], ["C", 0.1667, 0.5, 0.0663], ["C", 0.3333, 0.8333, 0.0663], ["C", 0.1667, 1.0, 0.0663], ["C", 0.3333, 0.3333, 0.0663], ["C", 0.5, 0.6667, 0.0663], ["C", 0.5, 0.1667, 0.0663], ["C", 0.6667, 0.5, 0.0663], ["C", 0.8333, 0.8333, 0.0663], ["C", 0.6667, 1.0, 0.0663], ["C", 0.8333, 0.3333, 0.0663], ["C", 0.0, 0.6667, 0.0663], ["C", 0.0, 0.1667, 0.0663], ["Si", 0.1667, 0.5, 0.1062], ["Si", 0.3333, 0.8333, 0.1062], ["Si", 0.1667, 1.0, 0.1062], ["Si", 0.3333, 0.3333, 0.1062], ["Si", 0.5, 0.6667, 0.1062], ["Si", 0.5, 0.1667, 0.1062], ["Si", 0.6667, 0.5, 0.1062], ["Si", 0.8333, 0.8333, 0.1062], ["Si", 0.6667, 1.0, 0.1062], ["Si", 0.8333, 0.3333, 0.1062], ["Si", 0.0, 0.6667, 0.1062], ["Si", 0.0, 0.1667, 0.1062], ["C", 0.1667, 0.6667, 0.1195], ["C", 0.3333, 0.0, 0.1195], ["C", 0.1667, 0.1667, 0.1195], ["C", 0.3333, 0.5, 0.1195], ["C", 0.5, 0.8333, 0.1195], ["C", 0.5, 0.3333, 0.1195], ["C", 0.6667, 0.6667, 0.1195], ["C", 0.8333, 0.0, 0.1195], ["C", 0.6667, 0.1667, 0.1195], ["C", 0.8333, 0.5, 0.1195], ["C", 0.0, 0.8333, 0.1195], ["C", 0.0, 0.3333, 0.1195], ["Si", 0.1667, 0.6667, 0.1593], ["Si", 0.3333, 0.0, 0.1593], ["Si", 0.1667, 0.1667, 0.1593], ["Si", 0.3333, 0.5, 0.1593], ["Si", 0.5, 0.8333, 0.1593], ["Si", 0.5, 0.3333, 0.1593], ["Si", 0.6667, 0.6667, 0.1593], ["Si", 0.8333, 0.0, 0.1593], ["Si", 0.6667, 0.1667, 0.1593], ["Si", 0.8333, 0.5, 0.1593], ["Si", 0.0, 0.8333, 0.1593], ["Si", 0.0, 0.3333, 0.1593], ["C", 1.0, 0.5, 0.1725], ["C", 0.1667, 0.8333, 0.1725], ["C", 0.0, 0.0, 0.1725], ["C", 0.1667, 0.3333, 0.1725], ["C", 0.3333, 0.6667, 0.1725], ["C", 0.3333, 0.1667, 0.1725], ["C", 0.5, 0.5, 0.1725], ["C", 0.6667, 0.8333, 0.1725], ["C", 0.5, 1.0, 0.1725], ["C", 0.6667, 0.3333, 0.1725], ["C", 0.8333, 0.6667, 0.1725], ["C", 0.8333, 0.1667, 0.1725], ["Si", 1.0, 0.5, 0.2124], ["Si", 0.1667, 0.8333, 0.2124], ["Si", 0.0, 0.0, 0.2124], ["Si", 0.1667, 0.3333, 0.2124], ["Si", 0.3333, 0.6667, 0.2124], ["Si", 0.3333, 0.1667, 0.2124], ["Si", 0.5, 0.5, 0.2124], ["Si", 0.6667, 0.8333, 0.2124], ["Si", 0.5, 1.0, 0.2124], ["Si", 0.6667, 0.3333, 0.2124], ["Si", 0.8333, 0.6667, 0.2124], ["Si", 0.8333, 0.1667, 0.2124], ["C", 0.1667, 0.6667, 0.2257], ["C", 0.3333, 0.0, 0.2257], ["C", 0.1667, 0.1667, 0.2257], ["C", 0.3333, 0.5, 0.2257], ["C", 0.5, 0.8333, 0.2257], ["C", 0.5, 0.3333, 0.2257], ["C", 0.6667, 0.6667, 0.2257], ["C", 0.8333, 0.0, 0.2257], ["C", 0.6667, 0.1667, 0.2257], ["C", 0.8333, 0.5, 0.2257], ["C", 0.0, 0.8333, 0.2257], ["C", 0.0, 0.3333, 0.2257], ["H", 0.1667, 0.6667, 0.2483], ["H", 0.3333, 0.0, 0.2483], ["H", 0.1667, 0.1667, 0.2483], ["H", 0.3333, 0.5, 0.2483], ["H", 0.5, 0.8333, 0.2483], ["H", 0.5, 0.3333, 0.2483], ["H", 0.6667, 0.6667, 0.2483], ["H", 0.8333, 0.0, 0.2483], ["H", 0.6667, 0.1667, 0.2483], ["H", 0.8333, 0.5, 0.2483], ["H", 0.0, 0.8333, 0.2483], ["H", 0.0, 0.3333, 0.2483], ["N", 0.1079, 0.7485, 0.7583], ["Y", 0.69, 0.179, 0.6419], ["Ta", 0.5737, 0.7122, 0.774], ["Y", 0.5079, 0.346, 0.6389], ["O", 0.6402, 0.7366, 0.7353], ["Y", 0.4315, 0.05, 0.8844], ["N", 0.659, 0.3376, 0.9625], ["O", 0.3222, 0.1667, 0.9065], ["O", 0.2136, 0.8893, 0.6869], ["N", 0.0605, 0.4526, 0.7839], ["O", 0.0538, 0.986, 0.7908], ["O", 0.8028, 0.3843, 0.6686], ["N", 0.7456, 0.7872, 0.7938], ["O", 0.843, 0.1627, 0.6132], ["Y", 0.2661, 0.0952, 0.8118], ["O", 0.0005, 0.1591, 0.908], ["O", 0.6693, 0.8504, 0.6121], ["N", 0.6888, 0.3496, 0.6162], ["Y", 0.0039, 0.1315, 0.638], ["Y", 0.041, 0.3618, 0.829], ["O", 0.2996, 0.615, 0.7285], ["N", 0.246, 0.5529, 0.9188], ["N", 0.1819, 0.8074, 0.9629], ["O", 0.3265, 0.3641, 0.7197], ["Ta", 0.1993, 0.6255, 0.8878], ["O", 0.4031, 0.1506, 0.7493], ["Y", 0.3113, 0.9746, 0.6402], ["Y", 0.8923, 0.9817, 0.8188], ["O", 0.4717, 0.8082, 0.7857], ["O", 0.5821, 0.4523, 0.8725], ["O", 0.5295, 0.9903, 0.8496], ["N", 0.4987, 0.0057, 0.9609], ["Ta", 0.1381, 0.2791, 0.6958], ["O", 0.1029, 0.7149, 0.8224], ["O", 0.0032, 0.494, 0.9647], ["O", 0.4885, 0.1594, 0.666], ["Y", 0.8621, 0.2809, 0.7492], ["Y", 0.4413, 0.4358, 0.8369], ["O", 0.6899, 0.0621, 0.7327], ["N", 0.6455, 0.2103, 0.9069], ["O", 0.3301, 0.1572, 0.6144], ["Y", 0.7631, 0.9509, 0.7057], ["O", 0.8959, 0.9092, 0.6655], ["Y", 0.3581, 0.8166, 0.8255], ["Ta", 0.0357, 0.9032, 0.6892], ["O", 0.1848, 0.3397, 0.967], ["N", 0.1657, 0.3253, 0.6127], ["Y", 0.4107, 0.2183, 0.707], ["Y", 0.1255, 0.6654, 0.7166], ["Y", 0.5847, 0.3772, 0.7721], ["Y", 0.4671, 0.5941, 0.7011], ["Y", 0.4897, 0.0121, 0.7597], ["Y", 0.1359, 0.1318, 0.8781], ["Y", 0.6923, 0.7279, 0.6431], ["Y", 0.9238, 0.8111, 0.7632], ["Y", 0.1962, 0.0038, 0.9409], ["O", 0.655, 0.8352, 0.9628], ["Y", 0.658, 0.1735, 0.821], ["N", 0.9357, 0.6845, 0.6875], ["Ta", 0.2953, 0.4976, 0.6302], ["N", 0.9938, 0.5753, 0.8916], ["O", 0.4985, 0.2906, 0.8159], ["O", 0.0554, 0.2706, 0.7336], ["O", 0.8277, 0.5619, 0.7809], ["N", 0.1738, 0.1297, 0.6816], ["O", 0.9175, 0.468, 0.7229], ["N", 0.8349, 0.1661, 0.9602], ["N", 0.4815, 0.5205, 0.617], ["O", 0.9365, 0.1792, 0.6814], ["O", 0.0206, 0.4915, 0.6111], ["Ta", 0.7686, 0.4915, 0.6957], ["O", 0.8298, 0.6697, 0.9647], ["O", 0.8574, 0.1591, 0.8124], ["O", 0.6311, 0.3908, 0.7261], ["N", 0.2492, 0.4509, 0.6703], ["O", 0.8199, 0.6699, 0.6125], ["O", 0.9542, 0.9326, 0.8576], ["O", 0.0155, 0.8611, 0.911], ["O", 0.4031, 0.0042, 0.8009], ["O", 0.2602, 0.591, 0.8504], ["O", 0.2457, 0.9983, 0.8544], ["Y", 0.9131, 0.5645, 0.6352], ["O", 0.4948, 0.5061, 0.9653], ["Y", 0.4841, 0.3535, 0.9364], ["Y", 0.2411, 0.4416, 0.7584], ["N", 0.2985, 0.8246, 0.9003], ["O", 0.3219, 0.6697, 0.6123], ["O", 0.9564, 0.9261, 0.7228], ["N", 0.2004, 0.2638, 0.8368], ["Y", 0.9803, 0.6565, 0.9386], ["Ta", 0.0231, 0.612, 0.7878], ["Ta", 0.6656, 0.1772, 0.946], ["O", 0.5953, 0.7968, 0.6782], ["O", 0.0026, 0.9847, 0.6105], ["O", 0.3472, 0.1871, 0.9665], ["N", 0.0207, 0.0047, 0.9641], ["Y", 0.857, 0.9609, 0.9362], ["O", 0.5003, 0.0098, 0.6148], ["Y", 0.3644, 0.7751, 0.9441], ["O", 0.8333, 0.3599, 0.8422], ["Y", 0.7599, 0.411, 0.8793], ["Y", 0.046, 0.8002, 0.868], ["Y", 0.0509, 0.3425, 0.9368], ["N", 0.6149, 0.5111, 0.6759], ["N", 0.4583, 0.5095, 0.7834], ["O", 0.1449, 0.8095, 0.6137], ["O", 0.6694, 0.2228, 0.776]]}, "definitions": "The barrier for holes is the channel's valence edge less the insulator's, and that for electrons is the insulator's conduction edge less the channel's. By our own rule, the glass's valence edge passes over one filled level for every 20 anions, which in oxides usually puts it 0.2 to 0.7 eV under the highest, and with nitrogen can put it further. Its conduction edge passes over up to as many empty levels that are spread over fewer than ten atoms.", "run_times": ["r²SCAN and HSE06 on the channel's crystal (8 atoms): 8 s on 16 vCPUs (Intel Xeon).", "melt, quench and vibrations of the glass with PET-MAD, 6 runs (99 atoms): 2,468 to 2,972 s each on 4 vCPUs (AMD EPYC).", "r²SCAN relaxation of the glass in the DFT code, 6 runs (99 atoms): 147 to 1,969 s each on 16 vCPUs (AMD EPYC, Intel Xeon).", "levels of the glass in the DFT code, once with HSE06 and twice with dielectric-dependent PBE0, 6 runs (99 atoms): 269 to 788 s each on 16 vCPUs (Intel Xeon).", "melt and quench of the insulator on the channel with PET-MAD, 10 runs (275 atoms): 1,098 to 1,495 s each on 16 vCPUs (AMD EPYC).", "r²SCAN relaxation of the stack in the DFT code, 10 runs (371 atoms): 267 to 527 s each on 16 vCPUs (AMD EPYC, Intel Xeon)."]}